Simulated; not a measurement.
{"formula": "Ba3Ni2Sn7", "space_group": "Cmmm", "property": "orbital make-up of the electronic states", "method": {"name": "r²SCAN, with Löwdin's projections of the states", "program": "our DFT code", "known_error": "In our tests on 61 crystals, our DFT code and VASP agreed within 0.05 eV on a centre and 1 point on a share nine times in ten, but another choice of orbitals often changes a share by 10 to 60% of itself, and typically moves a centre by 0.1 eV, or by 0.3 for an early metal's d and 0.7 for a metal's p."}, "notes": ["Our DFT code projects the states on free atoms' orbitals, made orthogonal by Löwdin's method, and our own script averages over energy, so counts and shares are approximate.", "A shell's centre is the mean energy of the middle 80% of its filled states, over all its element's atoms, and its marks are the means around their 10% and 90% points. Its count includes its share of the bonds, so a formally empty shell has one too.", "Energies are from the Fermi level, and states are counted down to −12 eV, or −17 for Ba 5p, Sn 5s and Sn 5p. A shell may have gaps between its marks, so its centre is a mean and needn't be a level. Weight in a distant band can pull a mark far out, and the centre too.", "Densities of states are of both spins, and are converged to about 5%, except beside narrow peaks and in dips. Those at the Fermi level are averaged over about 0.1 eV, so beside a steep edge they take in its tail.", "The rest of the states lies in shells that aren't named, such as most elements' outer s, or in no orbital, as between the atoms. Most metals' empty p shells aren't projected on, so their neighbours' counts and shares take in part of that weight.", "The empty d shell of Ba is projected on for the shares, and not for the counts.", "The d shell of Ba is wide enough to take in part of the neighbours' states, so its weight at the Fermi level can be too high.", "These states are calculated without spin–orbit coupling, which would split Ba 5p and Sn 5p."], "structure": {"cell": {"a": 4.729, "b": 28.673, "c": 4.883}, "sites": [["Ba", "2a", 0, 0, 0], ["Ba", "4j", 0, 0.3164, 0.5], ["Ni", "4i", 0, 0.1278, 0], ["Sn", "2c", 0.5, 0, 0.5], ["Sn", "4i", 0, 0.2185, 0], ["Sn", "4i", 0, 0.4092, 0], ["Sn", "4j", 0, 0.0889, 0.5]], "relaxed_in": "r²SCAN", "starting_structure": "a calculated one from the Alexandria database"}, "values": {"filled_shells": {"Ba 5p": {"electrons_per_atom": 6.0, "centre_eV": -13.39, "lower_mark_eV": -13.6, "upper_mark_eV": -12.3}, "Ni 3d": {"electrons_per_atom": 8.9, "centre_eV": -1.68, "lower_mark_eV": -2.5, "upper_mark_eV": -0.8}, "Sn 5s": {"electrons_per_atom": 1.6, "centre_eV": -7.01, "lower_mark_eV": -8.8, "upper_mark_eV": -3.5}, "Sn 5p": {"electrons_per_atom": 3.0, "centre_eV": -2.22, "lower_mark_eV": -6.6, "upper_mark_eV": -0.4}}, "states_at_the_fermi_level_per_eV_per_atom": 0.61, "mean_states_per_eV_per_atom_in_ranges_from_the_fermi_level": {"−1.5 to 0 eV": 0.9, "−0.3 to 0 eV": 0.63, "0 to 0.3 eV": 0.55, "0 to 1.5 eV": 0.4}, "shares_at_the_fermi_level_percent": {"Sn 5p": 50, "Ba 5d": 20, "Ni 3d": 19, "Sn 5s": 6, "the rest": 4}, "states_at_the_fermi_level_per_eV_per_atom_of_its_element": {"Ba 5d": 0.49, "Ni 3d": 0.69, "Sn 5s": 0.067, "Sn 5p": 0.52}}, "ground_state": {"method": "r²SCAN", "program": "our DFT code", "energy_above_hull_meV_per_atom": 108, "magnetic_order": "none"}, "notes_on_the_results": {"notes": ["Within 1.5 eV of the Fermi level the density of states, per eV and atom and averaged over about 0.1 eV, is highest (1.50) at the lower end of that range. Within 1.5 eV of the Fermi level it is lowest (0.27) at +0.70 eV."]}, "run_times": {"this_property": ["Our DFT code, r²SCAN single point with density of states, 2 runs (12 atoms, 448 k-points, 14×14×14 k-mesh for the density of states): 2.2 to 3.4 min each on 16 vCPUs (Intel Xeon).", "Of these, the runs added for the analysis of the shells (methods run: r²SCAN) used 35 vCPU-minutes.", "Of these, the runs added for the analysis of the Fermi level (methods run: r²SCAN) used 54 vCPU-minutes.", "A calculation may also rest on runs that weren't added for it."]}}